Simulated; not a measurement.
{"formula": "LaRh2Sb", "space_group": "R-3m", "property": "relaxed structure and formation energy", "method": {"name": "r²SCAN", "program": "dft", "known_error": "On compounds other than oxides and halides in our tests, it missed measured formation enthalpies by 0.06 eV per atom and volumes by 1.6% on average. Its competing phases and elements may have used any of our builds. Put on one zero, their energies agreed within 0.13 meV per atom in nine of ten, but about one magnetic run in fifty ended in another state."}, "notes": ["A learned potential took the relaxation's first steps, and DFT finished it. No distortion of lower symmetry was looked for, except any that an order of spins or orbitals brings, so the crystal may be unstable against one.", "The values with spin–orbit coupling rest on a further run, with no atom moved. All the others leave it out.", "The hull is built from a list of measured and predicted phases of these elements, in the same method. Most of those were relaxed by a learned potential and then loosely by DFT, which in a few left the potential's cell as it was.", "In our tests the cohesive energies of 22 transition metals missed by 0.4 eV per atom on average, and a compound carries its elements' errors in proportion.", "The states at the Fermi level are averaged over about 0.1 eV.", "The formation energy is relative to double hcp La, fcc Rh and rhombohedral Sb."], "values": {"formation_energy_eV_per_atom": -0.817, "energy_above_hull_meV_per_atom": 51, "cohesive_energy_eV_per_atom": 5.16, "band_gap_eV": 0.0, "states_at_fermi_level_per_eV_per_atom": 0.7, "unenhanced_sommerfeld_coefficient_mJ_per_K2_per_mol_of_atoms": 1.64, "density_g_per_cm3": 8.93, "volume_Å3_per_atom": 21.68, "magnetic_order": "none", "formation_energy_with_spin_orbit_eV_per_atom": -0.814, "band_gap_with_spin_orbit_eV": 0.0, "states_at_fermi_level_with_spin_orbit_per_eV_per_atom": 0.7, "dimensions_of_bonding": 3, "is_polar": false, "nearest_neighbours_Å": {"Rh–Sb": 2.66, "La–Rh": 3.01}, "neighbours": {"La": "8 Rh (2 at 3.01 and 6 at 3.23 Å) and 6 Sb at 3.58 Å", "Rh": "3 Sb at 2.66 Å, 3 Rh at 2.83 Å and 4 La (1 at 3.01 and 3 at 3.23 Å)", "Sb": "6 Rh at 2.66 Å and 6 La at 3.58 Å [distorted icosahedron]"}, "lowest_mixture_of_other_formulas": [{"formula": "LaRh3Sb2", "space_group": "C2/m", "share_of_atoms": 0.5, "formation_energy_eV_per_atom": -0.821, "structure_is_from": "Alexandria"}, {"formula": "LaRh2", "space_group": "Fd-3m", "share_of_atoms": 0.25, "formation_energy_eV_per_atom": -0.731, "structure_is_from": "the Materials Project"}, {"formula": "LaRhSb", "space_group": "Pnma", "share_of_atoms": 0.25, "formation_energy_eV_per_atom": -1.1, "structure_is_from": "the Materials Project"}], "energy_above_that_mixture_meV_per_atom": 51}, "structure": {"cell": {"a": 4.512, "c": 14.756}, "sites": [["La", "3a", 0, 0, 0], ["Rh", "6c", 0, 0, 0.2043], ["Sb", "3b", 0, 0, 0.5]], "relaxed_in": "r²SCAN", "before_relaxation": {"source": "a calculated one from the Alexandria database", "space_group": "R-3m", "cell": {"a": 4.533, "c": 14.702}, "sites": [["La", "3a", 0, 0, 0], ["Rh", "6c", 0, 0, 0.2073], ["Sb", "3b", 0, 0, 0.5]]}}, "notes_on_the_results": {"notes": ["Another structure of this formula, one from Alexandria in space group Pnma, lies 46 meV per atom below the crystal. That structure has a formation energy of −0.863 eV per atom and 21.1 Å³ per atom, and is listed with 16 atoms in its primitive cell. On its own mesh of k-points, that structure's gap is zero in r²SCAN.", "No lower state came from starting with parallel or opposed spins."]}, "run_times": {"relaxation_and_ground_state": ["The learned potential PET-MAD, first guess at the structure, which DFT may not use (4 atoms): 29 s on 4 vCPUs (Intel Xeon).", "r²SCAN single point, 9 runs: from 8 s (4 atoms, 432 k-points, light settings) to 21 s (8 atoms, 256 k-points, spin-polarised, light settings) on 4 vCPUs (Intel Xeon), summing to 2.2 min.", "r²SCAN single point, 2 runs (8 atoms, spin-polarised, light settings): 9 s (256 k-points) and 10 s (216 k-points) on 16 vCPUs (Intel Xeon).", "r²SCAN relaxation (4 atoms, 675 k-points, 6 steps): 23 s on 4 vCPUs (Intel Xeon).", "r²SCAN relaxation (4 atoms, 2,700 k-points, 6 steps): 7 s on 16 vCPUs (AMD EPYC).", "r²SCAN single point with band energies (4 atoms, 675 k-points, bands at 264 k-points): 16 s on 4 vCPUs (Intel Xeon).", "r²SCAN single point with density of states (4 atoms, 2,000 k-points): 31 s on 4 vCPUs (Intel Xeon).", "r²SCAN+SOC single point with density of states (4 atoms, 2,000 k-points): 16 s on 16 vCPUs (Intel Xeon).", "Together these used 27 vCPU-minutes."]}}